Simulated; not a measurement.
{"formula": "HfPd7Au4", "space_group": "P-1", "property": "relaxed structure and formation energy", "method": {"name": "r²SCAN", "program": "dft", "known_error": "On alloys and other crystals with few anions or none in our tests, it missed measured formation enthalpies by 0.05 eV per atom and volumes by 1.5% on average. Its competing phases and elements may have used any of our builds. Put on one zero, their energies agreed within 0.13 meV per atom in nine of ten, but about one magnetic run in fifty ended in another state."}, "notes": ["A learned potential took the relaxation's first steps, and DFT finished it. No distortion of lower symmetry was looked for, except any that an order of spins or orbitals brings, so the crystal may be unstable against one.", "The values with spin–orbit coupling rest on a further run, with no atom moved. All the others leave it out.", "The hull is built from a list of measured and predicted phases of these elements, in the same method. Most of those were relaxed by a learned potential and then loosely by DFT, which in a few left the potential's cell as it was.", "In our tests the cohesive energies of 22 transition metals missed by 0.4 eV per atom on average, and a compound carries its elements' errors in proportion.", "The states at the Fermi level are averaged over about 0.1 eV.", "A label such as Pd1 counts that element's sites, in the structure's order.", "The formation energy is relative to hcp Hf, fcc Pd (ferromagnetic in r²SCAN, unlike the real metal; the moments lower that metal by about 10 meV per Pd atom) and fcc Au.", "Our list of phases has no other structure of this formula, so none was compared."], "values": {"formation_energy_eV_per_atom": -0.365, "energy_above_hull_meV_per_atom": 19, "cohesive_energy_eV_per_atom": 4.43, "band_gap_eV": 0.0, "states_at_fermi_level_per_eV_per_atom": 0.35, "unenhanced_sommerfeld_coefficient_mJ_per_K2_per_mol_of_atoms": 0.83, "density_g_per_cm3": 14.73, "volume_Å3_per_atom": 16.08, "magnetic_order": "none", "formation_energy_with_spin_orbit_eV_per_atom": -0.372, "band_gap_with_spin_orbit_eV": 0.0, "states_at_fermi_level_with_spin_orbit_per_eV_per_atom": 0.36, "dimensions_of_bonding": 3, "is_polar": false, "nearest_neighbours_Å": {"Hf–Pd": 2.74, "Pd–Pd": 2.77, "Pd–Au": 2.79}, "neighbours": {"Hf": "10 Pd at 2.74 to 2.85 Å and 2 Au at 2.87 Å [cuboctahedron]", "Pd1": "4 Au (2 at 2.80 and 2 at 2.82 Å), 6 Pd (2 at 2.82, 2 at 2.83 and 2 at 2.84 Å) and 2 Hf at 2.85 Å [cuboctahedron]", "Pd2 and Pd3": "1 Hf at 2.74 to 2.77 Å, 5 Pd at 2.77 to 2.97 Å and 6 Au at 2.82 to 2.88 Å [cuboctahedron]", "Pd4": "7 Pd at 2.77 to 2.87 Å, 3 Au (1 at 2.79, 1 at 2.82 and 1 at 2.87 Å) and 2 Hf at 2.80 and 2.85 Å [cuboctahedron]", "Au1": "8 Pd at 2.80 to 2.88 Å, 3 Au (1 at 2.81, 1 at 2.83 and 1 at 2.85 Å) and 1 Hf at 2.87 Å [cuboctahedron]", "Au2": "9 Pd at 2.79 to 2.88 Å and 3 Au (1 at 2.81, 1 at 2.84 and 1 at 2.85 Å) [cuboctahedron]"}, "lowest_mixture_of_other_formulas": [{"formula": "HfPd6Au2", "space_group": "P4_2/mnm", "share_of_atoms": 0.5, "formation_energy_eV_per_atom": -0.472, "structure_is_by_analogy": true}, {"formula": "HfPd6Au5", "space_group": "Cmmm", "share_of_atoms": 0.333, "formation_energy_eV_per_atom": -0.389, "structure_is_from": "Alexandria"}, {"formula": "PdAu", "space_group": "I4_1/amd", "share_of_atoms": 0.167, "formation_energy_eV_per_atom": -0.111, "structure_is_from": "our own calculations"}], "energy_above_that_mixture_meV_per_atom": 19}, "structure": {"cell": {"a": 4.893, "b": 5.694, "c": 7.509, "alpha": 101.85, "beta": 109, "gamma": 90.47}, "sites": [["Hf", "1a", 0, 0, 0], ["Pd", "1c", 0, 0.5, 0], ["Pd", "2i", 0.003, 0.6762, 0.6766], ["Pd", "2i", 0.4926, 0.0786, 0.3261], ["Pd", "2i", 0.4972, 0.2484, 0.0006], ["Au", "2i", 0.0018, 0.171, 0.6665], ["Au", "2i", 0.5005, 0.4213, 0.668]], "relaxed_in": "r²SCAN", "before_relaxation": {"source": "a calculated one from the Alexandria database", "space_group": "P-1", "cell": {"a": 4.922, "b": 5.747, "c": 7.589, "alpha": 101.92, "beta": 108.74, "gamma": 90.46}, "sites": [["Hf", "1a", 0, 0, 0], ["Pd", "1c", 0, 0.5, 0], ["Pd", "2i", 0.0028, 0.6763, 0.6771], ["Pd", "2i", 0.4929, 0.0787, 0.3259], ["Pd", "2i", 0.4971, 0.2483, 0.0007], ["Au", "2i", 0.0013, 0.1707, 0.6666], ["Au", "2i", 0.4996, 0.4211, 0.6677]]}}, "notes_on_the_results": {"notes": ["No lower state came from starting with parallel spins."]}, "run_times": {"relaxation_and_ground_state": ["The learned potential PET-MAD, first guess at the structure, which DFT may not use (12 atoms): 11 s on 4 vCPUs (Intel Xeon).", "r²SCAN single point (12 atoms, 48 k-points, spin-polarised): 22 s on 4 vCPUs (AMD EPYC).", "r²SCAN single point, 4 runs (12 atoms): from 10 s (200 k-points, light settings) to 34 s (480 k-points) on 16 vCPUs, summing to 80 s.", "r²SCAN relaxation (12 atoms, 240 k-points, 5 steps): 33 s on 16 vCPUs (AMD EPYC).", "r²SCAN single point with band energies (12 atoms, 240 k-points, bands at 665 k-points): 34 s on 16 vCPUs (AMD EPYC).", "r²SCAN single point with density of states (12 atoms, 96 k-points, 768-point k-mesh for the density of states): 16 s on 16 vCPUs (AMD EPYC).", "r²SCAN+SOC single point with density of states (12 atoms, 96 k-points, 768-point k-mesh for the density of states): 2.5 min on 16 vCPUs (AMD EPYC).", "Together these used 85 vCPU-minutes."]}}